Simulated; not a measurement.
{"material": "amorphous W₅₀Zr₅₀", "family": "amorphous metals", "design": {"base": "Zr", "second": "W", "second_percent": 50, "third": null, "third_percent": 0, "fourth": null, "fourth_percent": 0}, "nominal_atomic_percent": {"W": 50.0, "Zr": 50.0}, "method": "One cell of this glass, which learned potentials quenched from the melt and DFT then relaxed. One cell's values scatter about the glass's. So fast a quench leaves more disorder than a real glass has, and the composition may really crystallise or unmix. VASP then calculated the cells in r²SCAN at one k-point, without spin. A cell counts as relaxed if no force is over 0.15 eV/Å. For the moduli, our DFT code relaxed the atoms of this cell further, to a tolerance of 0.01 eV/Å, in r²SCAN at one k-point, at VASP's volume and with spin treated as in VASP. No atom moved by more than 0.04 Å. Our DFT code then relaxed the atoms again under each of six strains, at ±1%. A cell gives no moduli if an atom then moves by over 0.15 Å. One k-point is coarse for a metal, so a finer mesh could move the moduli either way. The moduli are Voigt's averages, an upper bound. Neighbours are counted within the mean of their solid-angle shells, and their means are over the atoms. The mean bond length averages each kind of bond's median. The formation energy is from the elements' crystals and molecules, whose runs had their own cutoff and k-meshes, with no correction.", "check_against_measurements": {"summary": "Against measurements on amorphous metals, this method's mean error, and its root-mean-square error in a change, were: density 3% high and 9% (31 cases); Young's modulus 9% low and 17% (58 cases, and 2 with no value). Over amorphous materials of all sorts, they were 1% high and 2% for 50 bond lengths, and 1% high and 13% for 53 coordination numbers. No formation energy or thermal conductivity was compared. Magnetisations were compared almost only for alloys rich in Fe, Co and Ni. The spins start parallel, so a dilute alloy can keep a moment here and really be no ferromagnet, as Co₄₅Y₅₅ did, with 0.12 T. Moduli for which DFT relaxed the atoms under strain, as here, weren't compared with measurements. In those that were, a learned potential proposed how the atoms shift, which relaxes them less fully, and so gives stiffer values. So this record's method is probably further below measured moduli, on average, than that comparison shows.", "properties": {"density": {"bar": "missed, with an error in a change of 9%, against a bar of 5.5% and 80% for predicting no change", "least_change_taken_as_resolved": "10%"}, "Young's modulus": {"bar": "unchecked", "least_change_taken_as_resolved": "22%"}}}, "atoms_in_the_cell": {"W": 50, "Zr": 50}, "density_g_per_cm3": 11.64, "youngs_modulus_gpa": 97.566, "mean_coordination": 12.74, "mean_bond_length_angstrom": 3.051, "formation_energy_ev_per_atom": 0.225, "bulk_modulus_gpa": 148.8, "shear_modulus_gpa": 35.077, "failures": [], "structure_from_the_learned_potential": {"cubic_cell_side_angstrom": 12.517, "positions_angstrom": {"W": [[2.218, 10.568, 6.799], [9.942, 10.033, 7.621], [7.079, 11.222, 0.134], [8.943, 3.159, 4.801], [11.752, 7.748, 8.206], [6.005, 1.367, 7.747], [0.062, 10.186, 8.509], [2.289, 5.809, 6.125], [10.671, 3.594, 6.622], [9.68, 1.833, 10.629], [3.483, 3.438, 5.917], [4.133, 0.034, 1.769], [11.372, 12.004, 3.362], [3.936, 3.233, 11.55], [2.41, 1.93, 4.003], [4.778, 11.286, 11.504], [9.396, 3.948, 12.215], [12.069, 5.652, 5.937], [4.056, 8.777, 6.516], [4.537, 1.166, 9.893], [2.038, 10.677, 0.174], [0.232, 7.336, 3.922], [5.684, 1.245, 0.016], [9.672, 11.838, 11.634], [3.186, 4.9, 1.007], [9.207, 1.023, 3.326], [8.471, 7.756, 4.162], [0.813, 0.083, 4.989], [11.898, 10.775, 0.586], [7.461, 0.919, 5.431], [4.861, 1.292, 4.68], [8.211, 1.426, 0.473], [1.074, 8.081, 6.328], [7.93, 11.861, 7.536], [7.29, 0.361, 10.188], [3.653, 2.545, 1.737], [10.861, 9.755, 10.378], [10.358, 7.954, 5.971], [6.394, 8.725, 11.92], [8.593, 2.151, 7.934], [10.471, 5.593, 3.892], [11.905, 3.448, 11.104], [7.471, 9.162, 2.059], [10.109, 12.257, 9.022], [3.817, 8.852, 11.355], [11.496, 2.159, 8.686], [0.45, 0.105, 7.773], [2.858, 0.794, 12.029], [1.264, 2.805, 0.331], [9.238, 3.616, 2.229]], "Zr": [[1.467, 4.701, 3.523], [9.024, 6.396, 1.438], [6.873, 3.058, 10.46], [7.681, 6.174, 11.263], [11.062, 6.454, 11.094], [11.964, 10.225, 5.571], [3.33, 11.364, 4.272], [10.585, 8.909, 2.969], [6.406, 4.124, 0.784], [3.073, 7.595, 4.027], [7.34, 8.767, 6.866], [6.553, 11.882, 2.95], [8.823, 5.719, 6.392], [2.446, 11.361, 9.746], [0.432, 5.065, 8.526], [0.906, 8.749, 10.933], [8.77, 10.675, 4.828], [4.445, 4.62, 3.621], [11.733, 2.588, 3.797], [10.982, 1.525, 0.884], [5.653, 11.271, 5.942], [11.879, 4.77, 1.252], [12.433, 0.127, 10.96], [5.817, 8.699, 4.224], [7.886, 10.204, 9.879], [1.584, 5.347, 11.289], [0.866, 2.781, 6.493], [5.547, 6.988, 1.478], [4.621, 5.965, 11.15], [9.317, 11.346, 1.777], [5.127, 10.983, 8.662], [3.937, 4.031, 8.629], [6.851, 5.187, 8.519], [4.483, 9.801, 1.604], [10.509, 0.628, 6.124], [9.025, 7.575, 9.041], [9.739, 4.487, 9.308], [7.226, 5.449, 3.717], [1.079, 9.92, 2.913], [1.19, 0.374, 1.915], [5.668, 7.953, 9.21], [2.639, 7.763, 8.636], [6.601, 2.348, 2.922], [5.096, 6.296, 6.383], [12.063, 7.868, 0.965], [1.732, 2.242, 9.707], [9.272, 8.949, 12.36], [3.261, 0.757, 7.07], [6.313, 3.534, 5.989], [2.401, 7.502, 1.044]]}}, "structure_relaxed_by_dft": {"cubic_cell_side_angstrom": 12.519, "positions_angstrom": {"W": [[2.194, 10.478, 6.744], [9.909, 10.032, 7.546], [7.09, 11.288, 0.07], [9.023, 3.201, 4.736], [11.702, 7.71, 8.209], [5.987, 1.386, 7.693], [0.159, 10.112, 8.424], [2.271, 5.769, 6.16], [10.673, 3.57, 6.567], [9.686, 1.812, 10.654], [3.473, 3.432, 5.98], [4.173, 0.014, 1.715], [11.411, 11.998, 3.334], [3.912, 3.246, 11.542], [2.417, 1.954, 4.111], [4.801, 11.286, 11.47], [9.392, 3.965, 12.173], [12.088, 5.651, 5.963], [4.087, 8.754, 6.634], [4.542, 1.194, 9.892], [2.086, 10.688, 0.145], [0.224, 7.288, 3.877], [5.638, 1.283, 12.517], [9.708, 11.845, 11.625], [3.138, 4.877, 1.048], [9.195, 1.025, 3.292], [8.44, 7.838, 4.135], [0.845, 0.064, 5.011], [11.926, 10.762, 0.694], [7.487, 0.953, 5.362], [4.874, 1.338, 4.693], [8.172, 1.432, 0.472], [1.024, 8.019, 6.302], [7.936, 11.904, 7.502], [7.297, 0.371, 10.156], [3.633, 2.514, 1.758], [10.855, 9.793, 10.189], [10.293, 7.945, 5.941], [6.462, 8.8, 11.939], [8.617, 2.122, 7.943], [10.458, 5.663, 3.906], [11.91, 3.446, 11.082], [7.477, 8.96, 1.95], [10.114, 12.253, 8.974], [3.804, 8.844, 11.449], [11.485, 2.119, 8.693], [0.415, 0.05, 7.852], [2.835, 0.788, 12.04], [1.252, 2.806, 0.328], [9.245, 3.601, 2.167]], "Zr": [[1.456, 4.685, 3.554], [9.043, 6.414, 1.412], [6.894, 3.059, 10.492], [7.626, 6.228, 11.301], [11.093, 6.458, 11.075], [11.931, 10.206, 5.565], [3.356, 11.439, 4.272], [10.65, 8.946, 2.945], [6.364, 4.172, 0.793], [3.029, 7.657, 4.146], [7.314, 8.786, 6.916], [6.517, 11.85, 2.963], [8.795, 5.713, 6.415], [2.478, 11.354, 9.736], [0.439, 4.998, 8.525], [0.831, 8.817, 10.966], [8.79, 10.699, 4.82], [4.44, 4.638, 3.696], [11.775, 2.563, 3.751], [10.996, 1.514, 0.885], [5.684, 11.258, 5.901], [11.851, 4.739, 1.272], [12.453, 0.113, 10.988], [5.762, 8.674, 4.223], [7.918, 10.196, 9.82], [1.572, 5.386, 11.268], [0.822, 2.712, 6.517], [5.537, 6.921, 1.552], [4.579, 5.998, 11.235], [9.236, 11.338, 1.76], [5.18, 11.067, 8.61], [3.904, 4.104, 8.621], [6.818, 5.273, 8.644], [4.493, 9.752, 1.613], [10.563, 0.639, 6.06], [9.017, 7.572, 9.077], [9.729, 4.469, 9.31], [7.296, 5.439, 3.708], [1.119, 9.951, 2.977], [1.2, 0.394, 1.903], [5.572, 8.044, 9.254], [2.58, 7.73, 8.683], [6.613, 2.382, 2.9], [5.154, 6.286, 6.438], [12.083, 7.778, 1.018], [1.742, 2.204, 9.696], [9.404, 8.987, 12.323], [3.235, 0.709, 7.1], [6.375, 3.572, 6.003], [2.385, 7.524, 1.086]]}}, "run_times": ["tight r²SCAN relaxation in our DFT code, 6 runs (100 atoms): 29 to 113 s each on 16 vCPUs (AMD EPYC, Intel Xeon).", "r²SCAN relaxations in our DFT code at a strain of each sign, 29 runs (100 atoms): 47 to 354 s each on 16 vCPUs (AMD EPYC, Intel Xeon)."]}